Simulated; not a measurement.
{"material": "Pd(001) on RuO₂(101) (rutile structure)", "family": "metal films on metallic oxides", "design": {"metal": "Pd(001)", "substrate": "RuO2(101)"}, "interface": "Pd(001) on RuO₂(101) (rutile structure)", "metal_structure": "fcc", "model": "A clean film on a clean face, at 0 K. It is strained to a common cell with at least six of its atoms to a layer, and never to a smaller one or a multiple of that, even where the two lattices match, so it usually meets the face at many different sites. The work of adhesion is the work to part them, or twice the metal's surface energy if that is less. The contact angle follows from it by the Young–Dupré equation.", "method": "r²SCAN+rVV10 with PAW at 450 eV, in the DFT code. The learned potential PET-MAD searched for the face's reconstruction and the film's placing, and DFT relaxed the lowest that it found, with the ceramic's lower half held and the film's outer layers rigid. There is no dipole correction. Each material's crystal and surface energy, and an insulator's band edges, were calculated once beforehand, and aren't among this design's timed runs.", "check_against_measurements": {"summary": "No measurement of wetting was found for these crystals, so the values are unchecked. On insulating oxides and halides, the same method's changes were 0.73 J/m² off, against 0.84 for predicting none.", "properties": {}}, "known_limit": "There is no Hubbard U, and no spin unless the metal is a magnet, so the oxide's metal ions at the cut face may be poorly described.", "work_of_adhesion_J_per_m2": 2.3, "work_to_part_J_per_m2": 2.3, "work_to_part_before_sides_relax_J_per_m2": 2.69, "work_to_part_by_PET_MAD_J_per_m2": 1.8, "given_back_as_sides_relax_J_per_m2": {"film": 0.07, "ceramic": 0.31}, "contact_angle_degrees": 84, "metal_surface_energy_J_per_m2": 2.1, "ceramic_surface_energy_mean_of_both_faces_J_per_m2": 1.82, "first_layer_above_highest_ceramic_atom_angstrom": 1.69, "first_layer_to_nearest_ceramic_atom": {"Pd–O": {"least_angstrom": 1.97, "mean_angstrom": 2.21, "film_atoms": 10, "film_atoms_near_the_least": 8, "near_means_within_angstrom": 0.35}, "Pd–Ru": {"least_angstrom": 2.68, "mean_angstrom": 2.87, "film_atoms": 10, "film_atoms_near_the_least": 10, "near_means_within_angstrom": 0.35}}, "in_the_top_angstrom_of_a_cell_of_the_bare_face": "2 O and 2 Ru", "area_angstrom2": 72.9, "film_principal_strains": [-0.0117, -0.026], "angle_as_laid_between_film_shortest_in_plane_bond_and_face_shortest_repeat_degrees": 0.0, "k_mesh": [5, 2, 1], "crystals": ["RuO₂ is indexed in P42/mnm, with a = 4.467 Å, c = 3.104 Å, as DFT relaxed it. It started from the Crystallography Open Database's entry 9007541, which PET-MAD relaxed first."], "structure_relaxed_by_PET_MAD": {"cell_angstrom": [[-5.439, 0.0, 0.0], [0.0, -13.401, 0.0], [0.0, 0.0, 27.869]], "elements": ["O", "O", "O", "O", "O", "O", "Ru", "Ru", "Ru", "Ru", "Ru", "Ru", "O", "O", "O", "O", "O", "O", "O", "O", "O", "O", "O", "O", "Ru", "Ru", "Ru", "Ru", "Ru", "Ru", "O", "O", "O", "O", "O", "O", "O", "O", "O", "O", "O", "O", "Ru", "Ru", "Ru", "Ru", "Ru", "Ru", "O", "O", "O", "O", "O", "O", "O", "O", "O", "O", "O", "O", "Ru", "Ru", "Ru", "Ru", "Ru", "Ru", "O", "O", "O", "O", "O", "O", "Pd", "Pd", "Pd", "Pd", "Pd", "Pd", "Pd", "Pd", "Pd", "Pd", "Pd", "Pd", "Pd", "Pd", "Pd", "Pd", "Pd", "Pd", "Pd", "Pd", "Pd", "Pd", "Pd", "Pd", "Pd", "Pd", "Pd", "Pd", "Pd", "Pd", "Pd", "Pd", "Pd", "Pd", "Pd", "Pd", "Pd", "Pd", "Pd", "Pd"], "positions_angstrom": [[-4.715, -5.763, 5.501], [-4.715, -1.296, 5.501], [-4.715, -10.23, 5.501], [-1.996, -5.409, 5.5], [-1.996, -0.942, 5.5], [-1.996, -9.876, 5.5], [-3.49, -9.053, 6.234], [-3.49, -4.586, 6.234], [-3.49, -0.119, 6.234], [-0.77, -6.584, 6.234], [-0.77, -2.117, 6.234], [-0.77, -11.05, 6.234], [-2.409, -7.6, 6.985], [-2.409, -3.133, 6.985], [-2.409, -12.066, 6.985], [-5.129, -8.037, 6.985], [-5.129, -3.57, 6.985], [-5.129, -12.504, 6.985], [-0.999, -5.828, 7.987], [-0.999, -1.361, 7.987], [-0.999, -10.294, 7.987], [-3.719, -5.341, 7.987], [-3.719, -0.874, 7.987], [-3.719, -9.808, 7.987], [-5.311, -8.917, 8.744], [-5.311, -4.45, 8.744], [-5.311, -13.384, 8.744], [-2.591, -6.719, 8.743], [-2.591, -2.252, 8.743], [-2.591, -11.186, 8.743], [-4.193, -7.57, 9.532], [-4.193, -3.103, 9.532], [-4.193, -12.037, 9.532], [-1.473, -8.065, 9.532], [-1.473, -3.598, 9.532], [-1.473, -12.532, 9.532], [-2.755, -5.852, 10.53], [-2.761, -1.386, 10.523], [-2.76, -10.318, 10.524], [-0.037, -5.319, 10.529], [-0.042, -0.852, 10.523], [-0.042, -9.784, 10.523], [-1.651, -8.94, 11.316], [-1.641, -4.469, 11.319], [-1.649, -0.006, 11.308], [-4.359, -6.7, 11.32], [-4.369, -2.229, 11.316], [-4.367, -11.162, 11.309], [-0.533, -7.546, 12.078], [-0.537, -3.069, 12.078], [-0.547, -11.998, 12.059], [-3.257, -8.1, 12.077], [-3.253, -3.624, 12.077], [-3.267, -12.572, 12.059], [-4.531, -5.858, 13.106], [-4.537, -1.381, 13.089], [-4.532, -10.303, 13.087], [-1.814, -5.312, 13.105], [-1.816, -0.868, 13.084], [-1.82, -9.792, 13.088], [-3.436, -8.935, 13.888], [-3.449, -4.438, 13.855], [-3.422, -13.4, 13.859], [-0.728, -6.731, 13.853], [-0.716, -2.236, 13.887], [-0.702, -11.175, 13.857], [-2.265, -7.567, 14.523], [-2.274, -3.086, 14.654], [-2.255, -12.042, 14.504], [-4.993, -8.079, 14.652], [-4.99, -3.606, 14.522], [-4.976, -12.531, 14.503], [-2.475, -9.628, 16.333], [-2.328, -6.898, 16.399], [-2.305, -4.283, 16.388], [-2.495, -1.512, 16.151], [-2.376, -12.299, 16.463], [-5.209, -9.644, 16.159], [-5.036, -6.874, 16.385], [-5.037, -4.257, 16.404], [-5.199, -1.531, 16.331], [-5.097, -12.258, 16.462], [-3.743, -10.923, 18.411], [-3.742, -8.268, 18.397], [-3.678, -5.571, 18.403], [-3.727, -2.879, 18.387], [-3.726, -0.24, 18.394], [-1.005, -10.917, 18.396], [-1.01, -8.278, 18.386], [-0.959, -5.586, 18.404], [-1.02, -2.888, 18.399], [-1.025, -0.234, 18.41], [-2.359, -9.599, 20.423], [-2.359, -6.919, 20.423], [-2.359, -4.239, 20.423], [-2.359, -1.558, 20.423], [-2.359, -12.279, 20.423], [-5.079, -9.599, 20.423], [-5.079, -6.919, 20.423], [-5.079, -4.239, 20.423], [-5.079, -1.558, 20.423], [-5.079, -12.279, 20.423], [-3.719, -10.939, 22.369], [-3.719, -8.259, 22.369], [-3.719, -5.579, 22.369], [-3.719, -2.899, 22.369], [-3.719, -0.218, 22.369], [-0.999, -10.939, 22.369], [-0.999, -8.259, 22.369], [-0.999, -5.579, 22.369], [-0.999, -2.899, 22.369], [-0.999, -0.218, 22.369]]}, "structure_relaxed_by_DFT": {"cell_angstrom": [[-5.439, 0.0, 0.0], [0.0, -13.401, 0.0], [0.0, 0.0, 27.869]], "elements": ["O", "O", "O", "O", "O", "O", "Ru", "Ru", "Ru", "Ru", "Ru", "Ru", "O", "O", "O", "O", "O", "O", "O", "O", "O", "O", "O", "O", "Ru", "Ru", "Ru", "Ru", "Ru", "Ru", "O", "O", "O", "O", "O", "O", "O", "O", "O", "O", "O", "O", "Ru", "Ru", "Ru", "Ru", "Ru", "Ru", "O", "O", "O", "O", "O", "O", "O", "O", "O", "O", "O", "O", "Ru", "Ru", "Ru", "Ru", "Ru", "Ru", "O", "O", "O", "O", "O", "O", "Pd", "Pd", "Pd", "Pd", "Pd", "Pd", "Pd", "Pd", "Pd", "Pd", "Pd", "Pd", "Pd", "Pd", "Pd", "Pd", "Pd", "Pd", "Pd", "Pd", "Pd", "Pd", "Pd", "Pd", "Pd", "Pd", "Pd", "Pd", "Pd", "Pd", "Pd", "Pd", "Pd", "Pd", "Pd", "Pd", "Pd", "Pd", "Pd", "Pd"], "positions_angstrom": [[-4.715, -5.763, 5.501], [-4.715, -1.296, 5.501], [-4.715, -10.23, 5.501], [-1.996, -5.409, 5.5], [-1.996, -0.942, 5.5], [-1.996, -9.876, 5.5], [-3.49, -9.053, 6.234], [-3.49, -4.586, 6.234], [-3.49, -0.119, 6.234], [-0.77, -6.584, 6.234], [-0.77, -2.117, 6.234], [-0.77, -11.05, 6.234], [-2.409, -7.6, 6.985], [-2.409, -3.133, 6.985], [-2.409, -12.066, 6.985], [-5.129, -8.037, 6.985], [-5.129, -3.57, 6.985], [-5.129, -12.504, 6.985], [-0.999, -5.828, 7.987], [-0.999, -1.361, 7.987], [-0.999, -10.294, 7.987], [-3.719, -5.341, 7.987], [-3.719, -0.874, 7.987], [-3.719, -9.808, 7.987], [-5.311, -8.917, 8.744], [-5.311, -4.45, 8.744], [-5.311, -13.384, 8.744], [-2.591, -6.719, 8.743], [-2.591, -2.252, 8.743], [-2.591, -11.186, 8.743], [-4.193, -7.57, 9.532], [-4.193, -3.103, 9.532], [-4.193, -12.037, 9.532], [-1.473, -8.065, 9.532], [-1.473, -3.598, 9.532], [-1.473, -12.532, 9.532], [-2.743, -5.845, 10.527], [-2.749, -1.379, 10.522], [-2.753, -10.313, 10.525], [-0.023, -5.324, 10.527], [-0.033, -0.856, 10.526], [-0.029, -9.789, 10.523], [-1.65, -8.94, 11.307], [-1.634, -4.462, 11.311], [-1.646, -0.008, 11.306], [-4.354, -6.708, 11.311], [-4.369, -2.229, 11.307], [-4.366, -11.161, 11.307], [-0.532, -7.551, 12.062], [-0.533, -3.073, 12.061], [-0.546, -12.0, 12.054], [-3.253, -8.097, 12.061], [-3.252, -3.62, 12.061], [-3.266, -12.571, 12.053], [-4.525, -5.874, 13.075], [-4.541, -1.393, 13.074], [-4.539, -10.293, 13.074], [-1.806, -5.296, 13.075], [-1.819, -0.877, 13.073], [-1.822, -9.778, 13.073], [-3.438, -8.94, 13.887], [-3.463, -4.464, 13.826], [-3.435, -13.426, 13.847], [-0.741, -6.706, 13.827], [-0.719, -2.231, 13.888], [-0.715, -11.146, 13.848], [-2.311, -7.521, 14.47], [-2.306, -3.093, 14.615], [-2.245, -12.067, 14.465], [-5.022, -8.075, 14.618], [-5.032, -3.65, 14.469], [-4.965, -12.507, 14.466], [-2.479, -9.623, 16.296], [-2.305, -6.924, 16.364], [-2.309, -4.289, 16.332], [-2.516, -1.496, 16.124], [-2.357, -12.262, 16.422], [-5.231, -9.665, 16.127], [-5.01, -6.871, 16.331], [-5.044, -4.236, 16.363], [-5.203, -1.538, 16.296], [-5.076, -12.297, 16.423], [-3.748, -10.923, 18.368], [-3.74, -8.271, 18.336], [-3.697, -5.571, 18.352], [-3.726, -2.882, 18.34], [-3.724, -0.24, 18.351], [-1.004, -10.919, 18.352], [-0.999, -8.277, 18.341], [-0.977, -5.589, 18.352], [-1.027, -2.889, 18.335], [-1.028, -0.237, 18.368], [-2.36, -9.599, 20.355], [-2.36, -6.919, 20.355], [-2.36, -4.239, 20.355], [-2.36, -1.559, 20.355], [-2.36, -12.279, 20.355], [-5.079, -9.599, 20.355], [-5.079, -6.919, 20.355], [-5.079, -4.239, 20.355], [-5.079, -1.559, 20.355], [-5.079, -12.279, 20.355], [-3.719, -10.939, 22.301], [-3.719, -8.259, 22.301], [-3.719, -5.579, 22.301], [-3.719, -2.899, 22.301], [-3.719, -0.219, 22.301], [-1.0, -10.939, 22.301], [-1.0, -8.259, 22.301], [-1.0, -5.579, 22.301], [-1.0, -2.899, 22.301], [-1.0, -0.219, 22.301]]}, "run_times": ["search of a film's placings with PET-MAD (112 atoms): 84 s on 16 vCPUs (AMD EPYC).", "r²SCAN+rVV10 relaxation of a slab, 5 runs (40 to 112 atoms): 66 to 233 s each on 16 vCPUs (AMD EPYC, Intel Xeon)."]}